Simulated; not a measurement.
{"formula": "Li4AgBr5", "space_group": "P3m1", "property": "relaxed structure and formation energy", "method": {"name": "r²SCAN+rVV10", "program": "dft"}, "notes": ["A learned potential took the relaxation's first steps, and DFT finished it. No distortion of lower symmetry was looked for, except any that an order of spins or orbitals brings, so the crystal may be unstable against one.", "The hull is built from a list of measured and predicted phases of these elements, in the same method. Most of those were relaxed by a learned potential and then loosely by DFT, which in a few left the potential's cell as it was.", "In our tests the cohesive energies of 22 transition metals missed by 0.4 eV per atom on average, and a compound carries its elements' errors in proportion.", "A label such as Li1 counts that element's sites, in the structure's order.", "The formation energy is relative to bcc Li, fcc Ag and solid Br₂.", "Our list of phases has no other structure of this formula, so none was compared.", "r²SCAN+rVV10 puts Cu's and Ag's filled d levels too high, so such a compound's gap is typically 1 to 2 eV too narrow, and can close."], "values": {"formation_energy_eV_per_atom": -1.447, "energy_above_hull_meV_per_atom": 29, "cohesive_energy_eV_per_atom": 3.15, "band_gap_eV": 2.56, "gap_is_direct": true, "least_direct_gap_eV": 2.56, "density_g_per_cm3": 3.49, "volume_Å3_per_atom": 25.48, "magnetic_order": "none", "dimensions_of_bonding": 3, "is_polar": true, "nearest_neighbours_Å": {"Li–Br": 2.51, "Ag–Br": 2.65}, "neighbours": {"Li1, Li2, Li3, Li4, Li5, Li6, Li7 and Li8": "4 Br at 2.51 to 2.53 Å [LiBr₄ tetrahedron]", "Ag1 and Ag2": "4 Br at 2.65 to 2.68 Å [AgBr₄ tetrahedron, angles 102 to 116°]", "Br1, Br2, Br3, Br6, Br7 and Br8": "4 Li at 2.51 to 2.53 Å", "Br4 and Br5": "1 Li at 2.52 Å and 3 Ag at 2.68 Å", "Br9 and Br10": "3 Li at 2.51 to 2.52 Å and 1 Ag at 2.65 Å"}, "lowest_mixture_of_other_formulas": [{"formula": "LiBr", "space_group": "Fm-3m", "share_of_atoms": 0.8, "formation_energy_eV_per_atom": -1.736, "structure_is_from": "the Materials Project"}, {"formula": "AgBr", "space_group": "Fm-3m", "share_of_atoms": 0.2, "formation_energy_eV_per_atom": -0.436, "structure_is_from": "the Materials Project"}], "energy_above_that_mixture_meV_per_atom": 29}, "structure": {"cell": {"a": 4.159, "c": 34.027}, "sites": [["Li", "1a", 0, 0, 0], ["Li", "1a", 0, 0, 0.1936], ["Li", "1a", 0, 0, 0.3878], ["Li", "1a", 0, 0, 0.582], ["Li", "1a", 0, 0, 0.7913], ["Li", "1b", "1/3", "2/3", 0.0965], ["Li", "1b", "1/3", "2/3", 0.2907], ["Li", "1b", "1/3", "2/3", 0.4849], ["Ag", "1b", "1/3", "2/3", 0.6822], ["Ag", "1b", "1/3", "2/3", 0.8909], ["Br", "1a", 0, 0, 0.1198], ["Br", "1a", 0, 0, 0.314], ["Br", "1a", 0, 0, 0.5082], ["Br", "1a", 0, 0, 0.7173], ["Br", "1a", 0, 0, 0.926], ["Br", "1b", "1/3", "2/3", 0.0227], ["Br", "1b", "1/3", "2/3", 0.2169], ["Br", "1b", "1/3", "2/3", 0.4111], ["Br", "1b", "1/3", "2/3", 0.6044], ["Br", "1b", "1/3", "2/3", 0.8131]], "relaxed_in": "r²SCAN+rVV10", "before_relaxation": {"source": "a calculated one from the Alexandria database", "space_group": "P3m1", "cell": {"a": 4.252, "c": 34.376}, "sites": [["Li", "1a", 0, 0, 0], ["Li", "1a", 0, 0, 0.1939], ["Li", "1a", 0, 0, 0.3879], ["Li", "1a", 0, 0, 0.5819], ["Li", "1a", 0, 0, 0.7906], ["Li", "1b", "1/3", "2/3", 0.0967], ["Li", "1b", "1/3", "2/3", 0.2908], ["Li", "1b", "1/3", "2/3", 0.485], ["Ag", "1b", "1/3", "2/3", 0.6824], ["Ag", "1b", "1/3", "2/3", 0.8913], ["Br", "1a", 0, 0, 0.1195], ["Br", "1a", 0, 0, 0.3135], ["Br", "1a", 0, 0, 0.5076], ["Br", "1a", 0, 0, 0.7161], ["Br", "1a", 0, 0, 0.925], ["Br", "1b", "1/3", "2/3", 0.0224], ["Br", "1b", "1/3", "2/3", 0.2165], ["Br", "1b", "1/3", "2/3", 0.4106], ["Br", "1b", "1/3", "2/3", 0.6039], ["Br", "1b", "1/3", "2/3", 0.8129]]}}, "notes_on_the_results": {"notes": ["Through its 4 Br, each Li shares corners with 6 to 12 Li (Li–Br–Li 108 to 112°) and 0 to 6 Ag. Through its 4 Br, each Ag shares corners with 6 Li and 6 Ag (Ag–Br–Ag 102°).", "The relaxed crystal is itself among the listed phases, one from Alexandria.", "No moments survive from a start with parallel spins.", "The band gap is direct, at Γ."], "on_the_method": {"known_error": "On compounds with a large volume per atom in our tests, it missed measured formation enthalpies by 0.06 eV per atom and volumes by 1.7% on average. Its competing phases and elements may have used any of our builds. Put on one zero, their energies agreed within 0.13 meV per atom in nine of ten, but about one magnetic run in fifty ended in another state."}}, "run_times": {"relaxation_and_ground_state": ["The learned potential PET-MAD, first guess at the structure, which DFT may not use (20 atoms): 14 s on 4 vCPUs (AMD EPYC).", "r²SCAN+rVV10 single point, 2 runs (20 atoms): 10 s (36 k-points, spin-polarised) and 13 s (144 k-points) on 16 vCPUs (Intel Xeon).", "r²SCAN+rVV10 relaxation (20 atoms, 36 k-points, 5 steps): 7 s on 16 vCPUs (Intel Xeon).", "r²SCAN+rVV10 single point with band energies (20 atoms, 36 k-points, bands at 26 k-points): 12 s on 16 vCPUs (Intel Xeon).", "r²SCAN+rVV10 single point with band energies (20 atoms, 36 k-points, bands at 6 k-points): 19 s on 4 vCPUs (Intel Xeon).", "Together these used 13 vCPU-minutes."]}}